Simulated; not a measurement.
{"formula": "Cs2NpF7", "space_group": "C2/c", "property": "magnetic ground state among collinear orders", "method": {"name": "r²SCAN+U (U = 1 eV on Np)", "program": "dft", "known_error": "Our tests don't give its error for the magnetic order of a compound of Np or Pu, and it can choose the wrong order, or give one to a crystal that really has none."}, "notes": ["The moments are spins alone, and a site's is that within a sphere whose radius is about 0.4 of its atom's shortest bond.", "A label such as F4 counts that element's sites, in the structure's order.", "The values with spin–orbit coupling rest on a further run, with no atom moved and the spins started along c. All the others leave it out. A small change in an actinide's spin doesn't show that the coupling matters little.", "The moments on neptunium are the spins alone, without the orbital moment, which opposes the spin and is usually as large or larger. The real moments on neptunium, and their order, may be quite different, or they may vanish.", "With spin–orbit coupling a gap in r²SCAN+U is usually too narrow, so it needn't be nearer the real one than the gap without."], "caution": "Some of these results are doubtful; see the notes after them.", "values": {"magnetic_order": "ferromagnetic", "kind_of_order_is_decided_in_this_method": false, "net_moment_μB_per_formula_unit": 2.0, "magnetisation_T": 0.13, "site_moments_μB": {"Np": 1.78, "F4": -0.04}, "with_spin_orbit": {"sizes_of_spin_moments_μB": {"Np": 1.66}, "net_spin_moment_μB_per_formula_unit": 1.88}, "without_it_on_the_same_k_points": {"sizes_of_spin_moments_μB": {"Np": 1.78}, "net_spin_moment_μB_per_formula_unit": 2.0}}, "structure": {"cell": {"a": 15.191, "b": 7.294, "c": 8.553, "beta": 128.41}, "sites": [["Cs", "8f", 0.1695, 0.0145, 0.2218], ["Np", "4e", 0, 0.547, 0.25], ["F", "4e", 0, 0.8477, 0.25], ["F", "8f", 0.1036, 0.3065, 0.415], ["F", "8f", 0.0707, 0.3783, 0.0495], ["F", "8f", 0.1607, 0.3802, 0.8424]], "relaxed_in": "r²SCAN+U (U = 1 eV on Np)", "starting_structure": "a calculated one from the Alexandria database"}, "ground_state": {"method": "r²SCAN+U", "program": "dft", "energy_above_hull_meV_per_atom": 0}, "notes_on_the_results": {"notes": ["The lowest orders that were compared lie within 1 meV per magnetic atom of each other, so in this method the crystal would order only below about 10 K, if at all, unless other pairs of spins couple more strongly.", "The crystal's relaxation moved far from the starting structure.", "The magnetic order is undecided, since the lowest states are too close to rank with confidence. One of them has opposed spins and no net moment, and the values are for another.", "This is the lowest state found from 15 collinear starts. The gap depends on the order: in r²SCAN+U and on the same k-points, another state, with opposed spins and no net moment, has a gap that is 0.11 eV wider.", "The electrons with a U may settle in several states, and this is the lowest that a search found in this cell."]}}